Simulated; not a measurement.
{"formula": "BiInS2", "space_group": "C2/m", "property": "Seebeck coefficient against doping and temperature", "of": {"carriers": "electrons"}, "method": {"name": "Boltzmann equation at a constant relaxation time, on r²SCAN's bands with spin–orbit coupling and without rVV10", "program": "The DFT code and BoltzTraP2 26.3.1", "known_error": "In our tests on six undoped semimetals at 300 K, it had the wrong sign in four, and missed the measured coefficients by 9 to 177 μV/K. In later tests with the DFT code on ScAs and WSi₂, whose bands overlap by over 1 eV, it had the right signs, and missed their small coefficients by up to 7 μV/K. Our only test on a doped crystal whose bands overlap by over 0.1 eV in r²SCAN was Cu₃SbSe₄, which is really a semiconductor, and there it missed measured coefficients by up to 340 μV/K. Our checks add no k-points between the lines that a note describes, so a value can occasionally be off by several times what they show, above all where many bands cross near an edge, as in a supercell."}, "notes": ["Each mass is that of one parabolic band with as many electrons and the same conductivity or Seebeck coefficient. Those are of the electrons alone, and count the undoped crystal's own among them.", "The values without an axis are for grains of all orientations side by side. In so low a symmetry the axes are the conductivity's principal ones, which are found anew at each doping and temperature.", "While one sign of carrier conducts, the coefficient depends on how the relaxation time changes with energy, and not on its length. The second set of values has scattering in proportion to the density of states, which in doped crystals missed measurements by more, nearly always falling short, and sometimes had the wrong sign. Among undoped semimetals it had the measured sign in CoSi, NbP, NbAs, TaAs and ScAs, but on r²SCAN's bands not in Fe₂VAl.", "Doping only moves the Fermi level in the static crystal's bands, which is crude at 10²¹ per cm³. Phonon drag and polarons are left out, and whether the crystal can be so doped or so heated isn't calculated."], "caution": "Some of these results are doubtful; see the notes after them.", "structure": {"cell": {"a": 16.721, "b": 3.987, "c": 6.389, "beta": 91.21}, "sites": [["Bi", "4i", 0.2466, 0, 0.6823], ["In", "2a", 0, 0, 0], ["In", "2d", 0, 0.5, 0.5], ["S", "4i", 0.0852, 0, 0.6631], ["S", "4i", 0.4156, 0, 0.828]], "relaxed_in": "r²SCAN+rVV10", "starting_structure": "a calculated one from the Alexandria database"}, "values": {"net_doping_per_cm3": [1e+18, 1e+19, 1e+20, 1e+21], "seebeck_coefficient_microvolt_per_K": {"300 K": [15, 15, 10, -38], "600 K": [20, 19, 7, -60], "900 K": [13, 12, 0, -66]}, "seebeck_coefficient_with_scattering_by_density_of_states_microvolt_per_K": {"300 K": [-5, -4, 12, -22], "600 K": [12, 13, 23, -7], "900 K": [25, 26, 29, 8]}, "seebeck_coefficient_by_axis_microvolt_per_K": {"best conducting": {"300 K": [38, 38, 43, -24], "600 K": [64, 64, 60, -42], "900 K": [70, 69, 64, -52]}, "second": {"300 K": [-29, -28, -28, -50], "600 K": [-57, -57, -56, -64], "900 K": [-82, -82, -80, -56]}, "third": {"300 K": [-17, -17, -24, -45], "600 K": [-67, -68, -81, -80], "900 K": [-122, -122, -127, -102]}}, "conductivity_over_relaxation_time_1e18_per_ohm_m_s": {"300 K": [32, 32, 29, 55], "600 K": [34, 34, 32, 55], "900 K": [38, 38, 37, 56]}, "conductivity_over_relaxation_time_by_axis_1e18_per_ohm_m_s": {"best conducting": {"300 K": [62, 60, 47, 67], "600 K": [65, 64, 54, 65], "900 K": [74, 73, 66, 63]}, "second": {"300 K": [26, 26, 31, 56], "600 K": [27, 27, 31, 58], "900 K": [28, 28, 31, 62]}, "third": {"300 K": [8.6, 8.7, 9.6, 43], "600 K": [9.5, 9.6, 11, 42], "900 K": [11, 11, 13, 42]}}, "undoped_seebeck_coefficient_microvolt_per_K": {"300 K": 15, "600 K": 20, "900 K": 13}, "undoped_seebeck_coefficient_with_scattering_by_density_of_states_microvolt_per_K": {"300 K": -5, "600 K": 12, "900 K": 25}, "undoped_seebeck_coefficient_by_axis_microvolt_per_K": {"best conducting": {"300 K": 38, "600 K": 64, "900 K": 70}, "second": {"300 K": -29, "600 K": -57, "900 K": -82}, "third": {"300 K": -17, "600 K": -67, "900 K": -122}}, "undoped_conductivity_over_relaxation_time_1e18_per_ohm_m_s": {"300 K": 32, "600 K": 34, "900 K": 38}, "undoped_conductivity_over_relaxation_time_by_axis_1e18_per_ohm_m_s": {"best conducting": {"300 K": 62, "600 K": 65, "900 K": 74}, "second": {"300 K": 26, "600 K": 27, "900 K": 28}, "third": {"300 K": 8.6, "600 K": 9.5, "900 K": 11}}, "undoped_carriers_of_each_sign_per_cm3": {"300 K": 1.2e+20, "600 K": 1.5e+20, "900 K": 2e+20}, "fermi_level_above_the_conduction_band_bottom_eV": {"300 K": [0.31, 0.31, 0.36, 0.57], "600 K": [0.31, 0.32, 0.35, 0.56], "900 K": [0.3, 0.31, 0.34, 0.55]}, "conductivity_mass_in_electron_masses": {"300 K": [0.28, 0.28, 0.3, 0.51], "600 K": [0.31, 0.31, 0.34, 0.53], "900 K": [0.37, 0.37, 0.39, 0.55]}, "seebeck_mass_in_electron_masses": {"300 K": [0.27, 0.28, 0.35, 1.3], "600 K": [0.4, 0.41, 0.5, 1.2], "900 K": [0.55, 0.56, 0.63, 1.0]}, "highest_power_factor_over_relaxation_time_1e10_W_per_m_K2_s": {"300 K": 8.1, "600 K": 20, "900 K": 24}, "doping_at_that_power_factor_per_cm3": {"300 K": 1e+21, "600 K": 1e+21, "900 K": 1e+21}, "seebeck_coefficient_at_that_power_factor_microvolt_per_K": {"300 K": -39, "600 K": -60, "900 K": -66}, "overlap_of_these_bands_eV": 0.52}, "ground_state": {"method": "r²SCAN+rVV10", "program": "dft", "energy_above_hull_meV_per_atom": 32, "magnetic_order": "none"}, "notes_on_the_results": {"notes": ["The undoped crystal's own electrons and holes change the coefficient by 10 μV/K or more up to 10²⁰ per cm³ at 300 K, up to 10²⁰ at 600 K and up to 10²¹ at 900 K, and the second set's often at heavier doping and lower temperature too. Those values, of which some even have their sign reversed, hang on the overlap, and on giving electrons and holes the same relaxation time. r²SCAN can close a real gap. HSE06 gives these bands no gap.", "The bands have an overlap of 0.52 eV, against an overlap of 0.24 eV without spin–orbit coupling. A narrow gap or an overlap can change much with the method, and these results with it.", "Within 0.3 eV of their bottom, the conduction bands have minima at the zone-boundary point k = (1, 0, 0) (one valley). Here k is in the reciprocal axes of the conventional cell. Valleys with a barrier of under 15 meV between them count as one. Where two bands cross, the interpolation can make the crossing look like a valley.", "The sums count the calculated bands' states within 1.2 eV of the band edges, with BoltzTraP2's limit on the Fermi function's argument (fd._FD_XMAX) set to 60. For the second set, our script finds the mean squared velocity at each energy in bins of 0.005 meV, on up to eight randomly shifted k-meshes.", "BoltzTraP2 interpolated the bands from 1,466 k-points that symmetry leaves distinct, and misses further points near the edges by about 1 meV. The crystal's lattice planes lie up to 8.4 Å apart, so each k-point near a band edge was put on a line of 16 across the zone, at right angles to those planes. As a check, the sums were repeated with lines of half as many, and with a Fourier series that is smoother from one line to the next, and on a coarser mesh of the interpolated bands, each time with other random shifts. That changes the given tables of Seebeck coefficients and conductivities by 1% or less, with a coefficient's size taken as at least 86 μV/K and at most 500.", "If the real crystal has a gap, even HSE06 may leave it too narrow or closed, since the structure was relaxed without one, which can move the bonds that set it.", "The undoped values hang on the overlap, and the coefficient above all on the assumption that electrons and holes have the same relaxation time. At 300 K the two sets disagree even in its sign, so the bands alone don't settle it.", "The highest power factor is sought among the dopings of 10¹⁷ to 10²¹ per cm³ that give the coefficient the carriers' own sign, and leave the Fermi level within 0.5 eV of the overlap. At 600 and 900 K it is still rising at one of those limits. At 300, 600 and 900 K its coefficient is under 100 μV/K in size, so the carriers' own conduction of heat would leave a poor thermoelectric.", "The remaining notes are on the crystal's structure and ground state.", "Spin–orbit coupling takes the ground state's density of states at the Fermi level from 0.03 to 0.06 per eV per atom."]}, "run_times": {"this_property": ["r²SCAN single point (8 atoms, 48 k-points): 7 s on 4 vCPUs (AMD EPYC).", "r²SCAN single point (8 atoms, 450 k-points): 12 s on 16 vCPUs (AMD EPYC).", "r²SCAN single point with band energies (8 atoms, 240 k-points, bands at 264 k-points): 15 s on 16 vCPUs (AMD EPYC).", "r²SCAN single point with band energies (8 atoms, 240 k-points, bands at 20 k-points): 17 s on 4 vCPUs (AMD EPYC).", "r²SCAN+SOC single point with band energies, 8 runs (8 atoms, 288 k-points): from 22 s (bands at 58 k-points) to 77 s (bands at 207 k-points) on 16 vCPUs, summing to 7.3 min.", "BoltzTraP2, band interpolation and Boltzmann transport, 3 runs (8 atoms, 4 bands): from 40 s to 91 s (both of those: 1,466 irreducible k-points) on 4 vCPUs (AMD EPYC), summing to 3.5 min.", "BoltzTraP2, band interpolation and Boltzmann transport (8 atoms, 4 bands, 1,466 irreducible k-points): 78 s on 16 vCPUs (AMD EPYC).", "BoltzTraP2, band interpolation and search for valleys (8 atoms, 4 bands, 646 irreducible k-points): 16 s on 4 vCPUs (AMD EPYC).", "Together these used 2.7 vCPU-hours."]}}